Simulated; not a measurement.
{"formula": "Ni5Nb(PO4)6", "space_group": "R3", "property": "refractive index and optical absorption", "method": {"name": "r²SCAN+U by independent particles, moved to HSE06's gap, without excitons, local fields, phonons or spin–orbit coupling", "program": "dft", "known_error": "We have no test on magnets, and in our tests on 54 other crystals with direct gaps over 1.2 eV, it missed the refractive index measured below the gap by 3% on average."}, "notes": ["HSE06 can hold up moments and open a false gap in a compound that is really a metal, as many with one d electron or a mixed valence are.", "The onsets share the error of HSE06's gap. In our tests on 44 magnetic insulators of 3d metals, HSE06 missed the measured gap, mostly an edge of absorption, by 0.7 eV on average, and was usually too wide.", "The remaining notes are on the crystal's structure and ground state.", "In our tests on oxides of divalent Mn or Ni, the gap in r²SCAN with a U was mostly too narrow, by up to 1.8 eV.", "r²SCAN+U can choose the wrong magnetic order, or give one to a crystal that really has none."], "caution": "Some of these results are doubtful; see the notes after them.", "structure": {"cell": {"a": 8.572, "c": 20.43}, "sites": [["Ni", "3a", 0, 0, 0], ["Ni", "3a", 0, 0, 0.1373], ["Ni", "3a", 0, 0, 0.3596], ["Ni", "3a", 0, 0, 0.4988], ["Ni", "3a", 0, 0, 0.6387], ["Nb", "3a", 0, 0, 0.8544], ["P", "9b", 0.0065, 0.7068, 0.2464], ["P", "9b", 0.0334, 0.3636, 0.4116], ["O", "9b", -0.0013, 0.8256, 0.5705], ["O", "9b", 0.0093, 0.1938, 0.8058], ["O", "9b", 0.0208, 0.837, 0.9228], ["O", "9b", 0.0215, 0.8143, 0.3081], ["O", "9b", 0.1453, 0.679, 0.8541], ["O", "9b", 0.1584, 0.4454, 0.3529], ["O", "9b", 0.1587, 0.4886, 0.0939], ["O", "9b", 0.1762, 0.4725, 0.7342]], "relaxed_in": "r²SCAN+U (U = 2.4 eV on Ni)", "starting_structure": "a calculated one from the Alexandria database"}, "values": {"refractive_index_at_long_wavelengths": 2.37, "electronic_permittivity": 5.63, "refractive_index_at_589_nm": 1.48, "refractive_index_at_589_nm_by_polarisation": {"across c": 1.52, "along c": 1.49}, "birefringence_at_long_wavelengths": 0.309, "birefringence_at_589_nm": 0.031, "abbe_number": null, "onset_of_direct_absorption_at_1_per_μm_eV": 1.15, "onset_above_band_gap_eV": 0.1, "onset_of_direct_absorption_at_10_per_μm_eV": 1.23, "direct_absorption_at_589_nm_per_μm": 17, "efficiency_of_an_ideal_solar_cell_0.5_μm_thick_by_direct_absorption_percent": 30.3}, "ground_state": {"method": "r²SCAN+U", "program": "dft", "energy_above_hull_meV_per_atom": 116, "magnetic_order": "antiferromagnetic"}, "notes_on_the_results": {"notes": ["Every transition is moved up by 0.63 eV, which makes the least direct gap 1.05 eV, as in HSE06. That is also its band gap.", "The transition across r²SCAN+U's least direct gap is forbidden or nearly so: its Kane energy 2|p|²/m is under 0.01 eV. No transition at that point up to 3.0 eV higher has a mean Kane energy of 1 eV.", "The polarisations' onsets lie close together: their spread, from where one reaches 1 per μm to where all do, is 0.07 eV.", "Up to 8 eV, the mean ε₂, smoothed by 0.1 eV, has peaks of 10 at 1.3 eV, 1.8 at 4.6 eV and 1.4 at 5.5 eV.", "Light of 589 nm lies above the direct gap, so the index there is the real part of a complex one, which we haven't tested and which can change fast with the wavelength. The mean index doesn't rise from 656 nm to 486, where it is 1.60 and 1.36, so it has no Abbe number.", "Sunlight (AM1.5G) offers 45.6 mA/cm² above the band gap of 1.05 eV, of which a film 500 nm thick on a mirror, with no reflection at its front, absorbs 43.4. With only the radiative loss of a perfect absorber with that gap, a film's efficiency would be 30.3%. That is as uncertain as the absorption near the edge.", "The shift exceeds the gap that it corrects, so the strength of the absorption near the edge is uncertain. Where that absorption is strong, the index is uncertain too, even at long wavelengths. In a magnet one shift for all transitions is crude, and those within an ion's own shell, which colour many such crystals, are missing."]}, "run_times": {"this_property": ["HSE06 single point with band energies (72 atoms, 4 k-points, bands at 3 k-points, spin-polarised): 2.8 min on 32 vCPUs (AMD EPYC).", "r²SCAN+U single point with independent-particle optics (72 atoms, 49 k-points, 532 bands, k·p interpolation between the k-points, spin-polarised): 4.2 min on 16 vCPUs (AMD EPYC).", "r²SCAN+U single point with independent-particle optics (72 atoms, 49 k-points, 1 k-point for the optics, 141 empty bands, spin-polarised): 3.9 min on 16 vCPUs (AMD EPYC).", "Together these used 3.7 vCPU-hours."]}}